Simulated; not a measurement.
{"material": "amorphous Ti₀.₇Ga₀.₃O₁.₈₅ on Si", "family": "amorphous insulators on silicon, germanium and other cubic channels", "design": {"channel": "Si", "host": "Ti", "guest": "Ga", "share": 0.3, "nitrogen": 0}, "what": "one periodic stack of amorphous Ti₀.₇Ga₀.₃O₁.₈₅ and Si(001), with two interfaces", "formula": "Ga12Ti28O90Si88", "method": "A stack is periodic, with two abrupt interfaces on Si(001), and has no native oxide, interlayer, hydrogen or fixed charge. The insulator has just enough extra anions to take the electrons of the faces' cut bonds. The insulator was melted and quenched between the faces by the learned potential PET-MAD, with every mass set to 25 u, under restraints that keep the channel whole, its back bonds free of anions, the anions apart and the film unpolarised. Then r²SCAN relaxed it for up to about eight steps at one k-point, with the channel's inner planes held, and lined up the two sides by the potentials at their atoms. The insulator's edges are medians over 6 cells of the glass alone, which PET-MAD quenched and r²SCAN relaxed. They are from PBE0 with 1/ε∞ of exact exchange, in one snapshot of PET-MAD's zero-point and 300 K vibrations. The channel's edges are HSE06's at r²SCAN's lattice, with the valence edge raised as spin–orbit coupling raises r²SCAN's. The code is our DFT code, but for the channel's lattice and spin–orbit shift and the glass's ε∞, which are VASP's.", "check_against_measurements": {"summary": "This method failed its check, against internal photoemission from one group on 12 channels and photoemission from seven groups on silicon. Between channels, a change in the insulator's conduction edge over the channel's valence edge was 0.68 eV off (root mean square), where 0.5 was allowed and predicting no change gives 0.70. A change of insulator was 0.69 eV off for electrons, against 0.64, and 0.87 for holes, against 0.92. Without silica, both were about twice as far off as predicting no change. Against internal photoemission, the conduction edges of insulators other than silica lay 0.5 eV too low on silicon, on average, and 0.5 eV too high on germanium. Barriers for holes were 0.7 eV too high on average, and Al₂O₃'s and HfO₂'s on silicon 0.9 to 2.3 eV too high. Nine of the alloy channels weren't compared, SiGe among them. The channel's gap, which the barrier for electrons subtracts, is unchecked, as are the density, the permittivity and the bonds.", "properties": {}}, "caveats": ["The potential feels no long-range field, and it sets where the ions near the interface end up, and so the interface's dipole. Melting eight pairs again in r²SCAN moved their mean barriers by up to 0.7 eV, and the standard errors leave that out.", "A stack has a gap if r²SCAN gives it over 0.3 eV at its one k-point. The others are averaged in, and the mean is unsound if they are the majority.", "By our own rule, a cell is partly crystallised if its cations' strongest Bragg peak is over half a perfect crystal's. Glassy ones have 0.15 to 0.4 of it, and some lie between.", "The hybrid's gaps of these glasses can miss those of real films by about 2 eV either way. Silica's is 9.9 eV against a measured 8.9 (Afanas'ev and Stesmans, 2000)."], "against_photoemission": "This very pair wasn't compared. In the check's TiO₂ on Si, the barrier for holes is 1.13 eV above one group's measured value. This design may miss by another amount.", "this_stack": {"electron_barrier_ev": 0.392, "hole_barrier_ev": 3.511, "r2scan_gap_at_one_k_point_ev": 0.438}, "mean_of_all_stacks": {"electron_barrier_ev": 0.224, "hole_barrier_ev": 3.679, "percent_with_a_gap": 50.0}, "partly_crystallised": false, "strongest_bragg_peak_of_the_cations": 0.18, "mean_atom_of_the_channel_faces": {"bonds_to_insulator_anions": 2.0, "bonds_to_insulator_cations": 0.0, "bonds_along_the_face": 0.0, "share_with_under_four_bonds": 0.0}, "largest_force_left_ev_angstrom": 0.059, "quench_ps": 14.7, "structure_from_learned_potential": {"lattice_angstrom": [[10.88, 0.0, 0.0], [0.0, 10.88, 0.0], [0.0, 0.0, 30.865]], "sites_fractional": [["Si", 0.013, 0.039, 0.4467], ["Si", 0.2282, 0.2423, 0.4466], ["Si", 0.0232, 0.5211, 0.4383], ["Si", 0.2223, 0.7342, 0.4357], ["Si", 0.5174, 0.0259, 0.4411], ["Si", 0.7194, 0.2349, 0.4407], ["Si", 0.5118, 0.5251, 0.4422], ["Si", 0.7297, 0.7229, 0.4426], ["Si", 0.1288, 0.3761, 0.3965], ["Si", 0.3703, 0.1325, 0.3997], ["Si", 0.1131, 0.8862, 0.3994], ["Si", 0.3731, 0.6286, 0.3956], ["Si", 0.6161, 0.3793, 0.3975], ["Si", 0.8711, 0.1323, 0.3984], ["Si", 0.6274, 0.877, 0.3997], ["Si", 0.8724, 0.623, 0.3969], ["Si", 0.9993, 0.2524, 0.3532], ["Si", 0.2491, 0.0018, 0.3547], ["Si", 0.9968, 0.7534, 0.3537], ["Si", 0.2523, 0.4997, 0.352], ["Si", 0.4959, 0.2511, 0.3532], ["Si", 0.7524, 0.9997, 0.354], ["Si", 0.5017, 0.7543, 0.3533], ["Si", 0.7486, 0.4971, 0.353], ["Si", 0.125, 0.125, 0.3084], ["Si", 0.375, 0.375, 0.3084], ["Si", 0.125, 0.625, 0.3084], ["Si", 0.375, 0.875, 0.3084], ["Si", 0.625, 0.125, 0.3084], ["Si", 0.875, 0.375, 0.3084], ["Si", 0.625, 0.625, 0.3084], ["Si", 0.875, 0.875, 0.3084], ["Si", 0.0, 0.0, 0.2644], ["Si", 0.25, 0.25, 0.2644], ["Si", 0.0, 0.5, 0.2644], ["Si", 0.25, 0.75, 0.2644], ["Si", 0.5, 0.0, 0.2644], ["Si", 0.75, 0.25, 0.2644], ["Si", 0.5, 0.5, 0.2644], ["Si", 0.75, 0.75, 0.2644], ["Si", 0.125, 0.375, 0.2203], ["Si", 0.375, 0.125, 0.2203], ["Si", 0.125, 0.875, 0.2203], ["Si", 0.375, 0.625, 0.2203], ["Si", 0.625, 0.375, 0.2203], ["Si", 0.875, 0.125, 0.2203], ["Si", 0.625, 0.875, 0.2203], ["Si", 0.875, 0.625, 0.2203], ["Si", 0.0, 0.25, 0.1762], ["Si", 0.25, 0.0, 0.1762], ["Si", 0.0, 0.75, 0.1762], ["Si", 0.25, 0.5, 0.1762], ["Si", 0.5, 0.25, 0.1762], ["Si", 0.75, 0.0, 0.1762], ["Si", 0.5, 0.75, 0.1762], ["Si", 0.75, 0.5, 0.1762], ["Si", 0.125, 0.125, 0.1322], ["Si", 0.375, 0.375, 0.1322], ["Si", 0.125, 0.625, 0.1322], ["Si", 0.375, 0.875, 0.1322], ["Si", 0.625, 0.125, 0.1322], ["Si", 0.875, 0.375, 0.1322], ["Si", 0.625, 0.625, 0.1322], ["Si", 0.875, 0.875, 0.1322], ["Si", 0.004, 0.9938, 0.0869], ["Si", 0.2542, 0.2474, 0.0863], ["Si", 0.0031, 0.4959, 0.0875], ["Si", 0.2495, 0.7498, 0.0897], ["Si", 0.5016, 0.9985, 0.0873], ["Si", 0.758, 0.2415, 0.0894], ["Si", 0.5024, 0.4968, 0.088], ["Si", 0.7533, 0.7457, 0.0856], ["Si", 0.1256, 0.3671, 0.042], ["Si", 0.3784, 0.1222, 0.0409], ["Si", 0.1344, 0.8728, 0.0425], ["Si", 0.3678, 0.6199, 0.0468], ["Si", 0.6345, 0.3684, 0.0475], ["Si", 0.8771, 0.1132, 0.0428], ["Si", 0.6243, 0.8705, 0.0423], ["Si", 0.8809, 0.6171, 0.0408], ["Si", 0.9908, 0.2472, 0.9984], ["Si", 0.2784, 0.9751, 0.9957], ["Si", 0.027, 0.7293, 0.0], ["Si", 0.2261, 0.5192, 0.0007], ["Si", 0.5296, 0.2332, 0.002], ["Si", 0.7266, 0.0162, 0.9978], ["Si", 0.4728, 0.7592, 0.0039], ["Si", 0.7841, 0.4556, 0.0014], ["O", 0.9617, 0.4706, 0.8003], ["O", 0.6306, 0.1288, 0.9868], ["Ga", 0.0526, 0.9892, 0.745], ["O", 0.6846, 0.3414, 0.8157], ["Ti", 0.222, 0.7235, 0.5338], ["Ga", 0.1721, 0.5756, 0.9083], ["O", 0.9259, 0.245, 0.8399], ["O", 0.8531, 0.0339, 0.8236], ["O", 0.809, 0.3656, 0.6417], ["O", 0.7559, 0.099, 0.5624], ["Ti", 0.045, 0.3735, 0.8386], ["Ti", 0.7568, 0.2009, 0.8348], ["O", 0.6749, 0.2771, 0.7111], ["Ti", 0.8254, 0.8128, 0.9284], ["Ti", 0.3628, 0.6612, 0.8333], ["O", 0.1453, 0.7259, 0.8834], ["Ti", 0.3411, 0.4257, 0.7648], ["O", 0.3271, 0.5598, 0.8794], ["O", 0.0829, 0.9373, 0.8018], ["Ti", 0.1422, 0.2848, 0.7334], ["O", 0.6632, 0.7491, 0.8921], ["O", 0.6187, 0.144, 0.6364], ["Ti", 0.6303, 0.4494, 0.7013], ["O", 0.8862, 0.9495, 0.7388], ["Ti", 0.0419, 0.8091, 0.8495], ["O", 0.7279, 0.5159, 0.7527], ["O", 0.9317, 0.633, 0.7285], ["O", 0.6222, 0.1273, 0.4555], ["O", 0.8953, 0.7861, 0.8743], ["Ti", 0.6308, 0.0299, 0.5964], ["Ga", 0.5993, 0.1404, 0.735], ["O", 0.6783, 0.8999, 0.635], ["O", 0.7579, 0.6735, 0.5918], ["O", 0.9032, 0.8241, 0.6565], ["O", 0.5777, 0.7613, 0.6954], ["O", 0.5221, 0.6333, 0.819], ["O", 0.157, 0.4562, 0.7361], ["Ti", 0.4798, 0.9031, 0.7115], ["Ga", 0.3994, 0.4283, 0.9131], ["O", 0.7699, 0.9581, 0.9518], ["O", 0.1204, 0.7643, 0.6338], ["O", 0.1471, 0.1841, 0.8625], ["Ga", 0.1191, 0.6085, 0.7609], ["O", 0.8633, 0.0963, 0.6643], ["Ti", 0.4364, 0.9368, 0.8117], ["O", 0.7015, 0.2141, 0.89], ["O", 0.0346, 0.0313, 0.6001], ["O", 0.5058, 0.4709, 0.7445], ["O", 0.0373, 0.19, 0.9537], ["O", 0.789, 0.7533, 0.4899], ["O", 0.4226, 0.3702, 0.8123], ["O", 0.7219, 0.4666, 0.9524], ["O", 0.5143, 0.6515, 0.6123], ["O", 0.4563, 0.9677, 0.4842], ["O", 0.4585, 0.4776, 0.4869], ["Ti", 0.8901, 0.363, 0.5196], ["Ti", 0.3145, 0.2426, 0.8381], ["Ga", 0.7508, 0.2221, 0.6583], ["O", 0.3559, 0.2814, 0.891], ["O", 0.9717, 0.8029, 0.9592], ["O", 0.3417, 0.8031, 0.5643], ["Ti", 0.0237, 0.0844, 0.8297], ["O", 0.1079, 0.98, 0.6909], ["Ga", 0.7965, 0.9434, 0.6818], ["O", 0.8871, 0.353, 0.9895], ["O", 0.1248, 0.1355, 0.4564], ["O", 0.3783, 0.8648, 0.9865], ["O", 0.9667, 0.2309, 0.5452], ["O", 0.5108, 0.671, 0.9628], ["Ti", 0.256, 0.7409, 0.6674], ["O", 0.0692, 0.4586, 0.8873], ["O", 0.304, 0.5881, 0.6544], ["Ti", 0.8629, 0.6053, 0.7846], ["O", 0.1189, 0.6318, 0.4508], ["O", 0.068, 0.1531, 0.7687], ["O", 0.71, 0.5728, 0.6647], ["O", 0.7737, 0.2967, 0.4845], ["Ga", 0.6618, 0.7401, 0.8321], ["O", 0.8681, 0.8911, 0.5681], ["Ti", 0.6346, 0.7211, 0.6431], ["O", 0.4565, 0.0689, 0.7229], ["Ti", 0.8242, 0.5148, 0.6179], ["O", 0.6681, 0.9746, 0.7223], ["O", 0.0258, 0.6936, 0.8029], ["O", 0.9803, 0.4575, 0.4832], ["Ti", 0.6192, 0.483, 0.7982], ["O", 0.6015, 0.9016, 0.8179], ["O", 0.4061, 0.8545, 0.7616], ["Ga", 0.1244, 0.0968, 0.9158], ["O", 0.6121, 0.86, 0.5497], ["O", 0.3089, 0.281, 0.7368], ["O", 0.7418, 0.5778, 0.8293], ["O", 0.2297, 0.5633, 0.5338], ["O", 0.3651, 0.8643, 0.6706], ["O", 0.4713, 0.0349, 0.5752], ["Ti", 0.7581, 0.7807, 0.5473], ["O", 0.5052, 0.3136, 0.9575], ["Ti", 0.6361, 0.6218, 0.9293], ["Ti", 0.4519, 0.9089, 0.5395], ["O", 0.268, 0.3029, 0.4916], ["O", 0.8333, 0.4602, 0.561], ["O", 0.2798, 0.5955, 0.787], ["O", 0.7604, 0.691, 0.9618], ["O", 0.3894, 0.4161, 0.5773], ["O", 0.3789, 0.0922, 0.8237], ["O", 0.2393, 0.0265, 0.9493], ["O", 0.3644, 0.824, 0.847], ["O", 0.7827, 0.7796, 0.7903], ["Ti", 0.0133, 0.8612, 0.5997], ["O", 0.5582, 0.4779, 0.8978], ["O", 0.2742, 0.7853, 0.4816], ["O", 0.5179, 0.4226, 0.6601], ["O", 0.148, 0.7152, 0.7137], ["O", 0.9484, 0.0151, 0.4938], ["O", 0.6698, 0.116, 0.7888], ["Ti", 0.9939, 0.6938, 0.6782], ["O", 0.2758, 0.4796, 0.9522], ["O", 0.1918, 0.3497, 0.8082], ["O", 0.0884, 0.2446, 0.6807], ["O", 0.9671, 0.5719, 0.6398], ["O", 0.0429, 0.9841, 0.8797], ["O", 0.6186, 0.6268, 0.4533], ["Ga", 0.0372, 0.0994, 0.658], ["Ti", 0.9146, 0.074, 0.549], ["Ti", 0.424, 0.511, 0.6218], ["O", 0.0764, 0.7942, 0.5519], ["Ga", 0.3323, 0.4319, 0.522], ["O", 0.1258, 0.6229, 0.979], ["Ti", 0.7605, 0.9508, 0.7806], ["Ga", 0.6414, 0.3399, 0.9204]]}, "structure_after_r2scan": {"lattice_angstrom": [[10.88, 0.0, 0.0], [0.0, 10.88, 0.0], [0.0, 0.0, 30.865]], "sites_fractional": [["Si", 0.0187, 0.0384, 0.4442], ["Si", 0.231, 0.2437, 0.4457], ["Si", 0.0206, 0.5214, 0.4384], ["Si", 0.2204, 0.7333, 0.434], ["Si", 0.5227, 0.0267, 0.4392], ["Si", 0.7225, 0.2361, 0.44], ["Si", 0.5145, 0.5256, 0.441], ["Si", 0.7305, 0.7239, 0.44], ["Si", 0.1279, 0.3766, 0.3972], ["Si", 0.3723, 0.1329, 0.3998], ["Si", 0.1144, 0.886, 0.3979], ["Si", 0.3733, 0.6283, 0.3956], ["Si", 0.6182, 0.3798, 0.3973], ["Si", 0.8735, 0.1331, 0.3983], ["Si", 0.6291, 0.8779, 0.3984], ["Si", 0.8728, 0.6225, 0.3961], ["Si", 0.0005, 0.2531, 0.3529], ["Si", 0.2508, 0.0029, 0.3541], ["Si", 0.9973, 0.7529, 0.3529], ["Si", 0.2518, 0.4995, 0.3521], ["Si", 0.4973, 0.2513, 0.353], ["Si", 0.754, 0.0012, 0.3533], ["Si", 0.5017, 0.7538, 0.3529], ["Si", 0.7487, 0.4971, 0.3523], ["Si", 0.125, 0.125, 0.3084], ["Si", 0.375, 0.375, 0.3084], ["Si", 0.125, 0.625, 0.3084], ["Si", 0.375, 0.875, 0.3084], ["Si", 0.625, 0.125, 0.3084], ["Si", 0.875, 0.375, 0.3084], ["Si", 0.625, 0.625, 0.3084], ["Si", 0.875, 0.875, 0.3084], ["Si", 0.0, 0.0, 0.2644], ["Si", 0.25, 0.25, 0.2644], ["Si", 0.0, 0.5, 0.2644], ["Si", 0.25, 0.75, 0.2644], ["Si", 0.5, 0.0, 0.2644], ["Si", 0.75, 0.25, 0.2644], ["Si", 0.5, 0.5, 0.2644], ["Si", 0.75, 0.75, 0.2644], ["Si", 0.125, 0.375, 0.2203], ["Si", 0.375, 0.125, 0.2203], ["Si", 0.125, 0.875, 0.2203], ["Si", 0.375, 0.625, 0.2203], ["Si", 0.625, 0.375, 0.2203], ["Si", 0.875, 0.125, 0.2203], ["Si", 0.625, 0.875, 0.2203], ["Si", 0.875, 0.625, 0.2203], ["Si", 0.0, 0.25, 0.1762], ["Si", 0.25, 0.0, 0.1762], ["Si", 0.0, 0.75, 0.1762], ["Si", 0.25, 0.5, 0.1762], ["Si", 0.5, 0.25, 0.1762], ["Si", 0.75, 0.0, 0.1762], ["Si", 0.5, 0.75, 0.1762], ["Si", 0.75, 0.5, 0.1762], ["Si", 0.125, 0.125, 0.1322], ["Si", 0.375, 0.375, 0.1322], ["Si", 0.125, 0.625, 0.1322], ["Si", 0.375, 0.875, 0.1322], ["Si", 0.625, 0.125, 0.1322], ["Si", 0.875, 0.375, 0.1322], ["Si", 0.625, 0.625, 0.1322], ["Si", 0.875, 0.875, 0.1322], ["Si", 0.0025, 0.9953, 0.0869], ["Si", 0.2534, 0.2482, 0.0866], ["Si", 0.0016, 0.4975, 0.0878], ["Si", 0.2476, 0.7516, 0.0896], ["Si", 0.5008, 0.9992, 0.087], ["Si", 0.7564, 0.2432, 0.0894], ["Si", 0.5013, 0.4983, 0.0882], ["Si", 0.7522, 0.7471, 0.0857], ["Si", 0.1237, 0.3688, 0.0427], ["Si", 0.3767, 0.1239, 0.0406], ["Si", 0.1319, 0.8748, 0.0418], ["Si", 0.3674, 0.6222, 0.0469], ["Si", 0.6323, 0.3707, 0.0474], ["Si", 0.8756, 0.1155, 0.0426], ["Si", 0.6235, 0.8713, 0.0416], ["Si", 0.8793, 0.6192, 0.0409], ["Si", 0.9879, 0.2519, 0.9989], ["Si", 0.2763, 0.9776, 0.9957], ["Si", 0.025, 0.7305, 0.9996], ["Si", 0.225, 0.5203, 0.002], ["Si", 0.529, 0.2344, 0.0022], ["Si", 0.7249, 0.0194, 0.9981], ["Si", 0.4686, 0.7631, 0.0038], ["Si", 0.7828, 0.4582, 0.0022], ["O", 0.9612, 0.4791, 0.8014], ["O", 0.6295, 0.1314, 0.9853], ["Ga", 0.0494, 0.996, 0.7465], ["O", 0.6836, 0.3452, 0.812], ["Ti", 0.2352, 0.7311, 0.5324], ["Ga", 0.1683, 0.5835, 0.9117], ["O", 0.9225, 0.251, 0.8402], ["O", 0.8477, 0.0428, 0.8223], ["O", 0.7903, 0.3953, 0.658], ["O", 0.7715, 0.0986, 0.5579], ["Ti", 0.0417, 0.3808, 0.8404], ["Ti", 0.7522, 0.2073, 0.8344], ["O", 0.676, 0.2806, 0.7143], ["Ti", 0.8216, 0.8166, 0.9289], ["Ti", 0.3579, 0.6645, 0.8353], ["O", 0.1412, 0.7298, 0.8829], ["Ti", 0.3465, 0.4363, 0.7638], ["O", 0.323, 0.566, 0.882], ["O", 0.0797, 0.9454, 0.8032], ["Ti", 0.1438, 0.2917, 0.7354], ["O", 0.6623, 0.751, 0.8925], ["O", 0.6388, 0.1688, 0.6304], ["Ti", 0.6526, 0.4592, 0.6981], ["O", 0.8836, 0.9551, 0.7399], ["Ti", 0.0376, 0.8164, 0.8504], ["O", 0.7247, 0.5264, 0.752], ["O", 0.9335, 0.6301, 0.7291], ["O", 0.6253, 0.1285, 0.4548], ["O", 0.8896, 0.7933, 0.8732], ["Ti", 0.6464, 0.0447, 0.5947], ["Ga", 0.594, 0.1487, 0.7362], ["O", 0.6881, 0.9163, 0.6348], ["O", 0.7682, 0.6718, 0.5882], ["O", 0.9047, 0.829, 0.6583], ["O", 0.5699, 0.7778, 0.6916], ["O", 0.5168, 0.6401, 0.819], ["O", 0.1577, 0.462, 0.7364], ["Ti", 0.4748, 0.9224, 0.7076], ["Ga", 0.3977, 0.4333, 0.9154], ["O", 0.7712, 0.9633, 0.9516], ["O", 0.1216, 0.7638, 0.6358], ["O", 0.1451, 0.1888, 0.8631], ["Ga", 0.1141, 0.6108, 0.7629], ["O", 0.87, 0.1069, 0.6664], ["Ti", 0.4355, 0.9458, 0.8139], ["O", 0.6983, 0.2249, 0.8887], ["O", 0.0404, 0.0391, 0.6013], ["O", 0.5057, 0.477, 0.7437], ["O", 0.0347, 0.1981, 0.9535], ["O", 0.7936, 0.756, 0.4873], ["O", 0.4223, 0.384, 0.8127], ["O", 0.7197, 0.4733, 0.9531], ["O", 0.5237, 0.6606, 0.6101], ["O", 0.4649, 0.9647, 0.4828], ["O", 0.4659, 0.4759, 0.4863], ["Ti", 0.8921, 0.3602, 0.5201], ["Ti", 0.31, 0.2522, 0.8379], ["Ga", 0.7588, 0.2336, 0.6631], ["O", 0.3538, 0.2895, 0.89], ["O", 0.9702, 0.7987, 0.9573], ["O", 0.3606, 0.8063, 0.5612], ["Ti", 0.0196, 0.092, 0.8311], ["O", 0.1074, 0.9843, 0.6925], ["Ga", 0.8009, 0.9532, 0.6836], ["O", 0.8848, 0.3568, 0.9881], ["O", 0.1297, 0.1345, 0.4556], ["O", 0.3762, 0.8683, 0.985], ["O", 0.9826, 0.2294, 0.5385], ["O", 0.5029, 0.6746, 0.962], ["Ti", 0.2557, 0.7437, 0.67], ["O", 0.0668, 0.4671, 0.8883], ["O", 0.313, 0.5957, 0.6554], ["Ti", 0.8598, 0.6131, 0.7856], ["O", 0.1179, 0.6315, 0.45], ["O", 0.0663, 0.1598, 0.7697], ["O", 0.72, 0.6005, 0.6653], ["O", 0.7756, 0.2979, 0.4847], ["Ga", 0.6587, 0.7424, 0.8329], ["O", 0.8816, 0.8898, 0.5675], ["Ti", 0.6385, 0.7378, 0.642], ["O", 0.4612, 0.0881, 0.7096], ["Ti", 0.8271, 0.5261, 0.6189], ["O", 0.6664, 0.9826, 0.7232], ["O", 0.0196, 0.7029, 0.8026], ["O", 0.9742, 0.465, 0.4849], ["Ti", 0.6117, 0.4867, 0.797], ["O", 0.5995, 0.904, 0.8202], ["O", 0.4087, 0.8869, 0.7602], ["Ga", 0.1212, 0.1026, 0.917], ["O", 0.6273, 0.8648, 0.5498], ["O", 0.31, 0.2853, 0.7401], ["O", 0.737, 0.5805, 0.8286], ["O", 0.2394, 0.5705, 0.5321], ["O", 0.356, 0.8738, 0.6694], ["O", 0.4886, 0.0444, 0.5736], ["Ti", 0.7707, 0.7833, 0.5447], ["O", 0.5026, 0.3154, 0.9575], ["Ti", 0.6322, 0.6265, 0.9307], ["Ti", 0.4683, 0.9157, 0.5386], ["O", 0.2703, 0.306, 0.4909], ["O", 0.8395, 0.4355, 0.5693], ["O", 0.2771, 0.602, 0.7878], ["O", 0.752, 0.7001, 0.9637], ["O", 0.3959, 0.4268, 0.5772], ["O", 0.3775, 0.1027, 0.8222], ["O", 0.2359, 0.0283, 0.9489], ["O", 0.3558, 0.8291, 0.845], ["O", 0.7759, 0.7841, 0.7896], ["Ti", 0.0235, 0.868, 0.601], ["O", 0.5552, 0.4828, 0.8984], ["O", 0.2724, 0.7906, 0.4792], ["O", 0.5309, 0.4393, 0.6597], ["O", 0.1463, 0.7175, 0.7156], ["O", 0.957, 0.0073, 0.4919], ["O", 0.6551, 0.117, 0.7907], ["Ti", 0.9929, 0.6974, 0.6796], ["O", 0.2731, 0.4758, 0.9539], ["O", 0.1867, 0.3576, 0.8097], ["O", 0.0956, 0.2508, 0.6818], ["O", 0.972, 0.5761, 0.6394], ["O", 0.0362, 0.9916, 0.8804], ["O", 0.6201, 0.6289, 0.4524], ["Ga", 0.0444, 0.1061, 0.659], ["Ti", 0.9299, 0.0734, 0.5459], ["Ti", 0.433, 0.5217, 0.6215], ["O", 0.0975, 0.8117, 0.5542], ["Ga", 0.3381, 0.4347, 0.521], ["O", 0.1258, 0.6246, 0.9779], ["Ti", 0.7521, 0.9567, 0.7815], ["Ga", 0.6396, 0.3467, 0.9217]]}, "definitions": "The barrier for holes is the channel's valence edge less the insulator's, and that for electrons is the insulator's conduction edge less the channel's. By our own rule, the glass's valence edge passes over one filled level for every 20 anions, which in oxides usually puts it 0.2 to 0.7 eV under the highest, and with nitrogen can put it further. Its conduction edge passes over up to as many empty levels that are spread over fewer than ten atoms.", "run_times": ["r²SCAN and HSE06 on the channel's crystal in our DFT code (8 atoms): 26 s on 16 vCPUs (Intel Xeon).", "melt, quench and vibrations of the glass with PET-MAD, 6 runs (114 atoms): 1,503 to 3,183 s each on 4 vCPUs (AMD EPYC, Intel Xeon).", "r²SCAN relaxation of the glass in our DFT code, 6 runs (114 atoms): 190 to 636 s each on 16 vCPUs (AMD EPYC).", "levels of the glass in our DFT code, once with HSE06 and twice with dielectric-dependent PBE0, 6 runs (114 atoms): 344 to 808 s each on 16 vCPUs (AMD EPYC).", "melt and quench of the insulator on the channel with PET-MAD, 10 runs (218 atoms): 1,131 to 3,279 s each on 16 vCPUs (AMD EPYC).", "r²SCAN relaxation of the stack in our DFT code, 10 runs (218 atoms): 140 to 341 s each on 16 vCPUs (AMD EPYC, Intel Xeon)."]}